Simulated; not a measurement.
{"formula": "ErPO4", "space_group": "I4_1/amd", "property": "the optical frequencies, with the atoms that move in each", "method": {"name": "lattice dynamics at Γ, starting from the crystal as relaxed in LDA", "program": "our DFT code", "run_in": "LDA", "as_run": ["Our DFT code calculated the vibrations at Γ by perturbation theory in LDA, for the relaxed crystal."], "in_general": "The harmonic frequencies at the zone centre of the primitive cell are calculated in the ground state's own method and magnetic order, for a metal or an insulator. They leave out the longitudinal shift, anharmonicity and the rest of the zone, so they can't show that a crystal is stable. Against 15 or more crystals' measurements, r²SCAN's and HSE06's highest frequency was typically 2 or 3% off, more if soft. Our DFT code gives the force constants, or VASP the forces on displaced atoms, from which our own scripts take them. The scripts impose the crystal's symmetry and the acoustic sum rule, and find the modes.", "caveats": ["Our PAW files hold the 4f electrons of Er in the core, as those of a trivalent ion, so its 4f moments and levels are left out unless a method treats that shell by name."]}, "notes": ["Our DFT code calculated the vibrations at Γ by perturbation theory in LDA, for the relaxed crystal."], "structure": {"origin_choice": 2, "cell": {"a": 6.749, "c": 5.909}, "sites": [["Er", "4a", 0, 0.75, 0.125], ["P", "4b", 0, 0.25, 0.375], ["O", "16h", 0, 0.0726, 0.212]], "relaxed_in": "LDA", "starting_structure": "a measured one from the Crystallography Open Database"}, "values": {"lowest_optical_vibration_at_Γ_in_cm⁻¹": 108, "highest_vibration_at_Γ_without_the_longitudinal_shift_in_cm⁻¹": 1072}, "notes_on_the_results": {"notes": ["Optical vibrations at Γ in cm⁻¹, each with the element that has the largest share of its kinetic energy: 108 (100% O), 134 (×2, 71% Er), 147 (94% Er), 187 (×2, 72% O), 212 (×2, 52% O), 230 (100% O), 279 (55% O), 314 (100% O), 314 (×2, 72% O), 316 (65% O), 344 (×2, 94% O), 402 (100% O), 478 (100% O), 498 (×2, 70% O), 553 (100% O), 560 (×2, 77% O), 621 (65% O), 643 (70% O), 988 (100% O), 996 (×2, 60% O), 1002 (100% O), 1026 (×2, 60% O), 1069 (56% O), 1072 (61% O). In a polar crystal these are the transverse frequencies.", "Each element's frequency in cm⁻¹, if one of its atoms moved in every primitive cell, all in step, with the other atoms held, as a root mean square over sites and directions: Er 162, P 732 and O 598. The root mean square of all the frequencies at Γ, with the three acoustic ones as zero, is 577 cm⁻¹."]}, "run_times": {"this_calculation": ["Our DFT code, LDA DFPT Γ-point phonons with their ground state (12 atoms, 4×4×4 k-mesh): 63 s on 4 vCPUs (Intel Xeon)."]}}